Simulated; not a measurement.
{"formula": "NiMn2Se3", "space_group": "P2_1/m", "property": "magnetic ground state among collinear orders", "method": {"name": "r²SCAN+rVV10", "program": "dft", "known_error": "On metals of V to Ni other than oxides and halides in our tests, it told rightly whether a magnet has a net moment or is an antiferromagnet in 82 of 96, made strong magnets' net moments 14% too large on average, and gave moments to 13 of 22 that have no magnetic order. Its competing phases and elements may have used any of our builds. Put on one zero, their energies agreed within 0.13 meV per atom in nine of ten, but about one magnetic run in fifty ended in another state."}, "notes": ["The moments are spins alone, and a site's is that within a sphere whose radius is about 0.4 of its atom's shortest bond.", "A label such as Mn1 counts that element's sites, in the structure's order.", "Plain r²SCAN's moments in the antiferromagnetic metals that we tested were about right where the measured ones are large, but 1 to 2 μB too high where those are about 2 μB or less. Plain r²SCAN also gives moments, small or large, to many metals that have no magnetic order.", "Without a U, r²SCAN+rVV10 can turn an insulating sulfide or selenide with moments into a metal, as r²SCAN did GaV₄S₈ in our tests, though most such metals had no gap in HSE06 either.", "r²SCAN's large moments on Mn made several metals' volumes over 5% too large in our tests."], "caution": "Some of these results are doubtful; see the notes after them.", "structure": {"cell": {"a": 6.955, "b": 3.654, "c": 9.162, "beta": 84.11}, "sites": [["Ni", "2e", 0.0799, 0.25, 0.4187], ["Mn", "2e", 0.155, 0.25, 0.6965], ["Mn", "2e", 0.7319, 0.25, 0.0085], ["Se", "2e", 0.4363, 0.25, 0.8369], ["Se", "2e", 0.7348, 0.25, 0.5009], ["Se", "2e", 1.075, 0.25, 0.1619]], "relaxed_in": "r²SCAN+rVV10", "starting_structure": "a calculated one from the Open Quantum Materials Database"}, "values": {"magnetic_order": "antiferromagnetic", "kind_of_order_is_decided_in_this_method": false, "net_moment_μB_per_formula_unit": 0.0, "site_moments_μB": {"Ni": [0.77, -0.77], "Mn1": [3.96, -3.96], "Mn2": [4.14, -4.14], "Se2": [0.13, -0.13], "Se3": [0.05, -0.05]}, "list_of_orders": [{"order": "parallel spins on Mn1 and Mn2 with Ni opposed", "energy_meV_per_magnetic_atom": 0}, {"order": "spins opposed in none of the Mn1–Mn2 pairs at 3.63 Å, all of the Mn2–Mn2 pairs at 3.77 Å, none of the Mn1–Mn2 pairs at 3.90 Å, all at 5.15 Å and none at 5.35 Å", "energy_meV_per_magnetic_atom": 9.0}, {"order": "the ground state's order (spins opposed in all of the Mn1–Mn2 pairs at 3.63 Å, all of the Mn2–Mn2 pairs at 3.77 Å, none of the Mn1–Mn2 pairs at 3.90 Å, none at 5.15 Å and none at 5.35 Å)", "energy_meV_per_magnetic_atom": 12.5}, {"order": "spins opposed in all of the Mn1–Mn2 pairs at 3.63 Å, none of the Mn2–Mn2 pairs at 3.77 Å, all of the Mn1–Mn2 pairs at 3.90 Å, all at 5.15 Å and all at 5.35 Å", "energy_meV_per_magnetic_atom": 57}]}, "ground_state": {"method": "r²SCAN+rVV10", "program": "dft", "energy_above_hull_meV_per_atom": 104}, "notes_on_the_results": {"notes": ["By their coarse meshes of k-points, the list's energies can be several meV off.", "The crystal's relaxation moved far from the starting structure.", "The crystal's strongest bonds, judged by their lengths, formed layers before its relaxation, and now form a three-dimensional network.", "The magnetic order is undecided, since the lowest states are too close to rank with confidence. One of them has a net moment of 8.0 μB per formula unit, and the values are for another. Spins are parallel out to 2.54 Å, and opposed in all of the Mn1–Ni pairs at 2.65 Å and in all at 2.73 Å. The pairs that Se bridges at over 140° are Mn–Se–Mn at 5.16 Å (176°) and 5.33 Å (172°), all parallel.", "This is the lowest state found from 39 collinear starts. The list's distances and energies, per Ni or Mn atom, are from rougher runs with fewer k-points, on the structure relaxed from parallel spins. With the two compared states relaxed and with the full k-points, this state lies 1.6 meV per Ni or Mn atom below the state whose large Mn spins are parallel. The list leaves out further states, from +13.8 up.", "This order ends lower than in the list, after a relaxation that strains the crystal by up to 1.3% and shifts atoms by up to 0.14 Å."]}}